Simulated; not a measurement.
{"series": "on several surfaces: Cu(hfac)₂ binds at X–H and loses hfac as Hhfac", "what_changes": "the surface", "about": "These values are gathered from the members' own records, and the series may have further members that aren't given here. A pair of members is compared in the methods that have both. The methods disagree on it if two put it in opposite orders, each by more than any stated margin, and it's otherwise too close to tell if one is within that margin. Signs are counted likewise. A percentage is null where the mean size is within the margin. Agreement between methods doesn't show that they're right.", "quantities": [{"quantity": "the barrier from the lowest earlier minimum on the surface to the saddle, in eV", "methods_and_checks": [{"for": ["Si(100)-(2×1), with one H on each dimer atom"], "about": "Plane-wave PAW DFT on slabs in the DFT code, with no zero-point terms. A learned potential proposed the structures, r²SCAN+rVV10 converged them, and any other method is a single point on those. This sort of step hasn't been checked against measurements. Where 17 of our saddles' energies from the gas were set against experiments, mostly for small molecules on silicon and metals, r²SCAN+rVV10 was off by 0.38 eV on average (70% of their mean size), and too low in 16. On the same structures the error was 0.30 eV (55%) in rev-vdW-DF2, 0.28 eV (51%) in RPBE. RPBE has no dispersion term, so can put a state that dispersion binds, as it does a large adsorbed molecule, far too high. The methods' agreement is therefore also counted without it."}, {"for": ["hydroxylated monoclinic HfO₂(-111), with 2.3 terminal OH and 2.3 bridging OH per nm²", "hydroxylated α-Al₂O₃(0001), with 15.3 bridging OH per nm²", "α-cristobalite SiO₂(101) with 4.9 single silanols per nm²", "β-Si₃N₄(0001) with 6.0 NH₂ and 6.0 NH per nm²"], "about": "Plane-wave PAW DFT on slabs in the DFT code, with no zero-point terms. A learned potential proposed the structures, r²SCAN+rVV10 converged them, and any other method is a single point on those. This sort of step missed our check against measurements. Against 4 measured apparent activation energies, of silanes with silica's OH and of water with Al–CH₃, with zero-point terms added, r²SCAN+rVV10 was off by 0.27 eV on average (31% of their mean size), and too low in 2. On the same structures the error was 0.26 eV (30%) in HSE06-D3(BJ), 0.28 eV (33%) in rev-vdW-DF2, 0.48 eV (56%) in RPBE. Of 5 differences over 0.3 eV between those cases, r²SCAN+rVV10 had the right sign in 3, and was off by 0.45 eV (55%) on average. One reference was measured in supercritical CO₂, and one is our slope through two measured rates. No barrier of a metal precursor, or on a nitride, was checked. As a rough test of energies, one molecule's ligand exchanges in r²SCAN+rVV10 released this share of a whole cycle's measured heat, which includes the film's condensation: 72% for Al₂O₃. RPBE has no dispersion term, so can put a state that dispersion binds, as it does a large adsorbed molecule, far too high. The methods' agreement is therefore also counted without it."}], "members": [{"member": "Si(100)-(2×1), with one H on each dimer atom", "note": "Its own record lists a doubt.", "r²SCAN+rVV10": 1.2, "HSE06-D3(BJ)": 1.36, "rev-vdW-DF2": 1.0, "RPBE": 1.2}, {"member": "hydroxylated monoclinic HfO₂(-111), with 2.3 terminal OH and 2.3 bridging OH per nm²", "note": "Its own record lists a doubt.", "r²SCAN+rVV10": 1.14, "HSE06-D3(BJ)": 1.12, "rev-vdW-DF2": 0.97, "RPBE": 0.7, "ωB97M-V": 1.2}, {"member": "hydroxylated α-Al₂O₃(0001), with 15.3 bridging OH per nm²", "note": "Its own record lists a doubt.", "r²SCAN+rVV10": 1.27, "HSE06-D3(BJ)": 1.22, "rev-vdW-DF2": 1.23, "RPBE": 1.25, "ωB97M-V": 1.28}, {"member": "α-cristobalite SiO₂(101) with 4.9 single silanols per nm²", "note": "Its own record lists a doubt. Its saddle is very loose, or another motion's.", "r²SCAN+rVV10": 0.92, "HSE06-D3(BJ)": 0.88, "rev-vdW-DF2": 0.91, "RPBE": 1.09, "ωB97M-V": 0.81}, {"member": "β-Si₃N₄(0001) with 6.0 NH₂ and 6.0 NH per nm²", "note": "Its own record lists a doubt. Its largest rise ends at a product far above its lowest.", "r²SCAN+rVV10": 1.56, "HSE06-D3(BJ)": 1.63, "rev-vdW-DF2": 1.33, "RPBE": 1.39}], "agreement": {"margin": 0.03, "all methods but RPBE": {"on_each_member's_sign": {"agree": 5, "disagree": 0}, "on_each_pair's_order": {"agree": 8, "disagree": 1, "too_close_to_tell": 1}}, "all methods": {"on_each_member's_sign": {"agree": 5, "disagree": 0}, "on_each_pair's_order": {"agree": 7, "disagree": 2, "too_close_to_tell": 1}}, "HSE06-D3(BJ) against r²SCAN+rVV10": {"on_each_member's_sign": {"agree": 5, "disagree": 0}, "on_each_pair's_order": {"agree": 9, "disagree": 1}, "mean_difference": 0.024, "mean_absolute_difference_as_percent_of_the_mean_size": 5.6, "mean_absolute_difference_in_changes_between_members_as_percent_of_their_mean_size": 37.6}, "rev-vdW-DF2 against r²SCAN+rVV10": {"on_each_member's_sign": {"agree": 5, "disagree": 0}, "on_each_pair's_order": {"agree": 9, "disagree": 0, "too_close_to_tell": 1}, "mean_difference": -0.13, "mean_absolute_difference_as_percent_of_the_mean_size": 10.7, "mean_absolute_difference_in_changes_between_members_as_percent_of_their_mean_size": 42.6}, "ωB97M-V against r²SCAN+rVV10": {"on_each_member's_sign": {"agree": 3, "disagree": 0}, "on_each_pair's_order": {"agree": 3, "disagree": 0}, "mean_difference": -0.0133, "mean_absolute_difference_as_percent_of_the_mean_size": 5.4, "mean_absolute_difference_in_changes_between_members_as_percent_of_their_mean_size": 48.6}, "RPBE against r²SCAN+rVV10": {"on_each_member's_sign": {"agree": 5, "disagree": 0}, "on_each_pair's_order": {"agree": 9, "disagree": 1}, "mean_difference": -0.092, "mean_absolute_difference_as_percent_of_the_mean_size": 13.1, "mean_absolute_difference_in_changes_between_members_as_percent_of_their_mean_size": 98.6}}}, {"quantity": "the largest rise on the whole way from the reactants to the products, any desorption included, in eV", "methods_and_checks": [{"for": ["Si(100)-(2×1), with one H on each dimer atom"], "about": "Plane-wave PAW DFT on slabs in the DFT code, with no zero-point terms. A learned potential proposed the structures, r²SCAN+rVV10 converged them, and any other method is a single point on those. This sort of step hasn't been checked against measurements. Where 17 of our saddles' energies from the gas were set against experiments, mostly for small molecules on silicon and metals, r²SCAN+rVV10 was off by 0.38 eV on average (70% of their mean size), and too low in 16. On the same structures the error was 0.30 eV (55%) in rev-vdW-DF2, 0.28 eV (51%) in RPBE. RPBE has no dispersion term, so can put a state that dispersion binds, as it does a large adsorbed molecule, far too high. The methods' agreement is therefore also counted without it."}, {"for": ["hydroxylated monoclinic HfO₂(-111), with 2.3 terminal OH and 2.3 bridging OH per nm²", "hydroxylated α-Al₂O₃(0001), with 15.3 bridging OH per nm²", "α-cristobalite SiO₂(101) with 4.9 single silanols per nm²", "β-Si₃N₄(0001) with 6.0 NH₂ and 6.0 NH per nm²"], "about": "Plane-wave PAW DFT on slabs in the DFT code, with no zero-point terms. A learned potential proposed the structures, r²SCAN+rVV10 converged them, and any other method is a single point on those. This sort of step missed our check against measurements. Against 4 measured apparent activation energies, of silanes with silica's OH and of water with Al–CH₃, with zero-point terms added, r²SCAN+rVV10 was off by 0.27 eV on average (31% of their mean size), and too low in 2. On the same structures the error was 0.26 eV (30%) in HSE06-D3(BJ), 0.28 eV (33%) in rev-vdW-DF2, 0.48 eV (56%) in RPBE. Of 5 differences over 0.3 eV between those cases, r²SCAN+rVV10 had the right sign in 3, and was off by 0.45 eV (55%) on average. One reference was measured in supercritical CO₂, and one is our slope through two measured rates. No barrier of a metal precursor, or on a nitride, was checked. As a rough test of energies, one molecule's ligand exchanges in r²SCAN+rVV10 released this share of a whole cycle's measured heat, which includes the film's condensation: 72% for Al₂O₃. RPBE has no dispersion term, so can put a state that dispersion binds, as it does a large adsorbed molecule, far too high. The methods' agreement is therefore also counted without it."}], "members": [{"member": "Si(100)-(2×1), with one H on each dimer atom", "note": "Its own record lists a doubt.", "r²SCAN+rVV10": 1.33, "HSE06-D3(BJ)": 1.36, "rev-vdW-DF2": 1.0, "RPBE": 1.81}, {"member": "hydroxylated monoclinic HfO₂(-111), with 2.3 terminal OH and 2.3 bridging OH per nm²", "note": "Its own record lists a doubt.", "r²SCAN+rVV10": 2.38, "HSE06-D3(BJ)": 2.11, "rev-vdW-DF2": 1.79, "RPBE": 1.53, "ωB97M-V": 2.42}, {"member": "hydroxylated α-Al₂O₃(0001), with 15.3 bridging OH per nm²", "note": "Its own record lists a doubt.", "r²SCAN+rVV10": 2.31, "HSE06-D3(BJ)": 2.12, "rev-vdW-DF2": 2.03, "RPBE": 1.94, "ωB97M-V": 2.38}, {"member": "α-cristobalite SiO₂(101) with 4.9 single silanols per nm²", "note": "Its own record lists a doubt.", "r²SCAN+rVV10": 1.77, "HSE06-D3(BJ)": 1.51, "rev-vdW-DF2": 1.42, "RPBE": 1.63, "ωB97M-V": 1.7}, {"member": "β-Si₃N₄(0001) with 6.0 NH₂ and 6.0 NH per nm²", "note": "Its own record lists a doubt. Its largest rise ends at a product far above its lowest.", "r²SCAN+rVV10": 1.96, "HSE06-D3(BJ)": 1.96, "rev-vdW-DF2": 1.51, "RPBE": 1.73}], "agreement": {"margin": 0.03, "all methods but RPBE": {"on_each_member's_sign": {"agree": 5, "disagree": 0}, "on_each_pair's_order": {"agree": 9, "disagree": 1}}, "all methods": {"on_each_member's_sign": {"agree": 5, "disagree": 0}, "on_each_pair's_order": {"agree": 4, "disagree": 6}}, "HSE06-D3(BJ) against r²SCAN+rVV10": {"on_each_member's_sign": {"agree": 5, "disagree": 0}, "on_each_pair's_order": {"agree": 9, "disagree": 0, "too_close_to_tell": 1}, "mean_difference": -0.138, "mean_absolute_difference_as_percent_of_the_mean_size": 7.7, "mean_absolute_difference_in_changes_between_members_as_percent_of_their_mean_size": 32.6}, "rev-vdW-DF2 against r²SCAN+rVV10": {"on_each_member's_sign": {"agree": 5, "disagree": 0}, "on_each_pair's_order": {"agree": 9, "disagree": 1}, "mean_difference": -0.4, "mean_absolute_difference_as_percent_of_the_mean_size": 20.5, "mean_absolute_difference_in_changes_between_members_as_percent_of_their_mean_size": 28.0}, "ωB97M-V against r²SCAN+rVV10": {"on_each_member's_sign": {"agree": 3, "disagree": 0}, "on_each_pair's_order": {"agree": 3, "disagree": 0}, "mean_difference": 0.0133, "mean_absolute_difference_as_percent_of_the_mean_size": 2.8, "mean_absolute_difference_in_changes_between_members_as_percent_of_their_mean_size": 23.0}, "RPBE against r²SCAN+rVV10": {"on_each_member's_sign": {"agree": 5, "disagree": 0}, "on_each_pair's_order": {"agree": 4, "disagree": 6}, "mean_difference": -0.222, "mean_absolute_difference_as_percent_of_the_mean_size": 21.2, "mean_absolute_difference_in_changes_between_members_as_percent_of_their_mean_size": 109.5}}}, {"quantity": "the saddle's energy from the gas, in eV", "methods_and_checks": [{"for": ["Si(100)-(2×1), with one H on each dimer atom"], "about": "Plane-wave PAW DFT on slabs in the DFT code, with no zero-point terms. A learned potential proposed the structures, r²SCAN+rVV10 converged them, and any other method is a single point on those. This sort of step hasn't been checked against measurements. Where 17 of our saddles' energies from the gas were set against experiments, mostly for small molecules on silicon and metals, r²SCAN+rVV10 was off by 0.38 eV on average (70% of their mean size), and too low in 16. On the same structures the error was 0.30 eV (55%) in rev-vdW-DF2, 0.28 eV (51%) in RPBE. RPBE has no dispersion term, so can put a state that dispersion binds, as it does a large adsorbed molecule, far too high. The methods' agreement is therefore also counted without it."}, {"for": ["hydroxylated monoclinic HfO₂(-111), with 2.3 terminal OH and 2.3 bridging OH per nm²", "hydroxylated α-Al₂O₃(0001), with 15.3 bridging OH per nm²", "α-cristobalite SiO₂(101) with 4.9 single silanols per nm²", "β-Si₃N₄(0001) with 6.0 NH₂ and 6.0 NH per nm²"], "about": "Plane-wave PAW DFT on slabs in the DFT code, with no zero-point terms. A learned potential proposed the structures, r²SCAN+rVV10 converged them, and any other method is a single point on those. This sort of step missed our check against measurements. Against 4 measured apparent activation energies, of silanes with silica's OH and of water with Al–CH₃, with zero-point terms added, r²SCAN+rVV10 was off by 0.27 eV on average (31% of their mean size), and too low in 2. On the same structures the error was 0.26 eV (30%) in HSE06-D3(BJ), 0.28 eV (33%) in rev-vdW-DF2, 0.48 eV (56%) in RPBE. Of 5 differences over 0.3 eV between those cases, r²SCAN+rVV10 had the right sign in 3, and was off by 0.45 eV (55%) on average. One reference was measured in supercritical CO₂, and one is our slope through two measured rates. No barrier of a metal precursor, or on a nitride, was checked. As a rough test of energies, one molecule's ligand exchanges in r²SCAN+rVV10 released this share of a whole cycle's measured heat, which includes the film's condensation: 72% for Al₂O₃. RPBE has no dispersion term, so can put a state that dispersion binds, as it does a large adsorbed molecule, far too high. The methods' agreement is therefore also counted without it."}], "members": [{"member": "Si(100)-(2×1), with one H on each dimer atom", "note": "Its own record lists a doubt.", "r²SCAN+rVV10": 0.34, "HSE06-D3(BJ)": 0.55, "rev-vdW-DF2": 0.27, "RPBE": 1.81}, {"member": "hydroxylated monoclinic HfO₂(-111), with 2.3 terminal OH and 2.3 bridging OH per nm²", "note": "Its own record lists a doubt.", "r²SCAN+rVV10": -1.54, "HSE06-D3(BJ)": -1.38, "rev-vdW-DF2": -0.89, "RPBE": 1.53, "ωB97M-V": -1.61}, {"member": "hydroxylated α-Al₂O₃(0001), with 15.3 bridging OH per nm²", "note": "Its own record lists a doubt.", "r²SCAN+rVV10": -0.74, "HSE06-D3(BJ)": -0.72, "rev-vdW-DF2": -0.39, "RPBE": 1.94, "ωB97M-V": -0.85}, {"member": "α-cristobalite SiO₂(101) with 4.9 single silanols per nm²", "note": "Its own record lists a doubt. Its saddle is very loose, or another motion's.", "r²SCAN+rVV10": -0.44, "HSE06-D3(BJ)": -0.31, "rev-vdW-DF2": -0.11, "RPBE": 1.63, "ωB97M-V": -0.56}, {"member": "β-Si₃N₄(0001) with 6.0 NH₂ and 6.0 NH per nm²", "note": "Its own record lists a doubt. Its largest rise ends at a product far above its lowest.", "r²SCAN+rVV10": 0.07, "HSE06-D3(BJ)": 0.19, "rev-vdW-DF2": 0.15, "RPBE": 1.73}], "agreement": {"margin": 0.03, "all methods but RPBE": {"on_each_member's_sign": {"agree": 5, "disagree": 0}, "on_each_pair's_order": {"agree": 10, "disagree": 0}}, "all methods": {"on_each_member's_sign": {"agree": 2, "disagree": 3}, "on_each_pair's_order": {"agree": 7, "disagree": 3}}, "HSE06-D3(BJ) against r²SCAN+rVV10": {"on_each_member's_sign": {"agree": 5, "disagree": 0}, "on_each_pair's_order": {"agree": 10, "disagree": 0}, "mean_difference": 0.128, "mean_absolute_difference_as_percent_of_the_mean_size": 20.4, "mean_absolute_difference_in_changes_between_members_as_percent_of_their_mean_size": 9.2}, "rev-vdW-DF2 against r²SCAN+rVV10": {"on_each_member's_sign": {"agree": 5, "disagree": 0}, "on_each_pair's_order": {"agree": 10, "disagree": 0}, "mean_difference": 0.268, "mean_absolute_difference_as_percent_of_the_mean_size": 47.3, "mean_absolute_difference_in_changes_between_members_as_percent_of_their_mean_size": 37.4}, "ωB97M-V against r²SCAN+rVV10": {"on_each_member's_sign": {"agree": 3, "disagree": 0}, "on_each_pair's_order": {"agree": 3, "disagree": 0}, "mean_difference": -0.1, "mean_absolute_difference_as_percent_of_the_mean_size": 11.0, "mean_absolute_difference_in_changes_between_members_as_percent_of_their_mean_size": 4.5}, "RPBE against r²SCAN+rVV10": {"on_each_member's_sign": {"agree": 2, "disagree": 3}, "on_each_pair's_order": {"agree": 7, "disagree": 3}, "mean_difference": 2.19, "mean_absolute_difference_as_percent_of_the_mean_size": 349.8, "mean_absolute_difference_in_changes_between_members_as_percent_of_their_mean_size": 92.3}}}, {"quantity": "the adsorption energy, in eV", "methods_and_checks": [{"for": ["Si(100)-(2×1), with one H on each dimer atom"], "about": "Plane-wave PAW DFT on slabs in the DFT code, with no zero-point terms. A learned potential proposed the structures, r²SCAN+rVV10 converged them, and any other method is a single point on those. This sort of step hasn't been checked against measurements. Where 17 of our saddles' energies from the gas were set against experiments, mostly for small molecules on silicon and metals, r²SCAN+rVV10 was off by 0.38 eV on average (70% of their mean size), and too low in 16. On the same structures the error was 0.30 eV (55%) in rev-vdW-DF2, 0.28 eV (51%) in RPBE. RPBE has no dispersion term, so can put a state that dispersion binds, as it does a large adsorbed molecule, far too high. The methods' agreement is therefore also counted without it."}, {"for": ["hydroxylated monoclinic HfO₂(-111), with 2.3 terminal OH and 2.3 bridging OH per nm²", "hydroxylated α-Al₂O₃(0001), with 15.3 bridging OH per nm²", "α-cristobalite SiO₂(101) with 4.9 single silanols per nm²", "β-Si₃N₄(0001) with 6.0 NH₂ and 6.0 NH per nm²"], "about": "Plane-wave PAW DFT on slabs in the DFT code, with no zero-point terms. A learned potential proposed the structures, r²SCAN+rVV10 converged them, and any other method is a single point on those. This sort of step missed our check against measurements. Against 4 measured apparent activation energies, of silanes with silica's OH and of water with Al–CH₃, with zero-point terms added, r²SCAN+rVV10 was off by 0.27 eV on average (31% of their mean size), and too low in 2. On the same structures the error was 0.26 eV (30%) in HSE06-D3(BJ), 0.28 eV (33%) in rev-vdW-DF2, 0.48 eV (56%) in RPBE. Of 5 differences over 0.3 eV between those cases, r²SCAN+rVV10 had the right sign in 3, and was off by 0.45 eV (55%) on average. One reference was measured in supercritical CO₂, and one is our slope through two measured rates. No barrier of a metal precursor, or on a nitride, was checked. As a rough test of energies, one molecule's ligand exchanges in r²SCAN+rVV10 released this share of a whole cycle's measured heat, which includes the film's condensation: 72% for Al₂O₃. RPBE has no dispersion term, so can put a state that dispersion binds, as it does a large adsorbed molecule, far too high. The methods' agreement is therefore also counted without it."}], "members": [{"member": "Si(100)-(2×1), with one H on each dimer atom", "note": "Its own record lists a doubt.", "r²SCAN+rVV10": -0.86, "HSE06-D3(BJ)": -0.8, "rev-vdW-DF2": -0.74, "RPBE": 0.61}, {"member": "hydroxylated monoclinic HfO₂(-111), with 2.3 terminal OH and 2.3 bridging OH per nm²", "note": "Its own record lists a doubt.", "r²SCAN+rVV10": -2.68, "HSE06-D3(BJ)": -2.5, "rev-vdW-DF2": -1.87, "RPBE": 0.83, "ωB97M-V": -2.8}, {"member": "hydroxylated α-Al₂O₃(0001), with 15.3 bridging OH per nm²", "note": "Its own record lists a doubt.", "r²SCAN+rVV10": -2.02, "HSE06-D3(BJ)": -1.94, "rev-vdW-DF2": -1.62, "RPBE": 0.69, "ωB97M-V": -2.13}, {"member": "α-cristobalite SiO₂(101) with 4.9 single silanols per nm²", "note": "Its own record lists a doubt.", "r²SCAN+rVV10": -1.36, "HSE06-D3(BJ)": -1.18, "rev-vdW-DF2": -1.03, "RPBE": 0.54, "ωB97M-V": -1.38}, {"member": "β-Si₃N₄(0001) with 6.0 NH₂ and 6.0 NH per nm²", "note": "Its own record lists a doubt. Its largest rise ends at a product far above its lowest.", "r²SCAN+rVV10": -1.48, "HSE06-D3(BJ)": -1.44, "rev-vdW-DF2": -1.18, "RPBE": 0.34}], "agreement": {"margin": 0.03, "all methods but RPBE": {"on_each_member's_sign": {"agree": 5, "disagree": 0}, "on_each_pair's_order": {"agree": 10, "disagree": 0}}, "all methods": {"on_each_member's_sign": {"agree": 0, "disagree": 5}, "on_each_pair's_order": {"agree": 3, "disagree": 7}}, "HSE06-D3(BJ) against r²SCAN+rVV10": {"on_each_member's_sign": {"agree": 5, "disagree": 0}, "on_each_pair's_order": {"agree": 10, "disagree": 0}, "mean_difference": 0.108, "mean_absolute_difference_as_percent_of_the_mean_size": 6.4, "mean_absolute_difference_in_changes_between_members_as_percent_of_their_mean_size": 9.3}, "rev-vdW-DF2 against r²SCAN+rVV10": {"on_each_member's_sign": {"agree": 5, "disagree": 0}, "on_each_pair's_order": {"agree": 10, "disagree": 0}, "mean_difference": 0.392, "mean_absolute_difference_as_percent_of_the_mean_size": 23.3, "mean_absolute_difference_in_changes_between_members_as_percent_of_their_mean_size": 34.4}, "ωB97M-V against r²SCAN+rVV10": {"on_each_member's_sign": {"agree": 3, "disagree": 0}, "on_each_pair's_order": {"agree": 3, "disagree": 0}, "mean_difference": -0.0833, "mean_absolute_difference_as_percent_of_the_mean_size": 4.1, "mean_absolute_difference_in_changes_between_members_as_percent_of_their_mean_size": 7.6}, "RPBE against r²SCAN+rVV10": {"on_each_member's_sign": {"agree": 0, "disagree": 5}, "on_each_pair's_order": {"agree": 3, "disagree": 7}, "mean_difference": 2.28, "mean_absolute_difference_as_percent_of_the_mean_size": 135.8, "mean_absolute_difference_in_changes_between_members_as_percent_of_their_mean_size": 115.6}}}, {"quantity": "the reaction energy, in eV", "methods_and_checks": [{"for": ["Si(100)-(2×1), with one H on each dimer atom"], "about": "Plane-wave PAW DFT on slabs in the DFT code, with no zero-point terms. A learned potential proposed the structures, r²SCAN+rVV10 converged them, and any other method is a single point on those. This sort of step hasn't been checked against measurements. Where 17 of our saddles' energies from the gas were set against experiments, mostly for small molecules on silicon and metals, r²SCAN+rVV10 was off by 0.38 eV on average (70% of their mean size), and too low in 16. On the same structures the error was 0.30 eV (55%) in rev-vdW-DF2, 0.28 eV (51%) in RPBE. RPBE has no dispersion term, so can put a state that dispersion binds, as it does a large adsorbed molecule, far too high. The methods' agreement is therefore also counted without it."}, {"for": ["hydroxylated monoclinic HfO₂(-111), with 2.3 terminal OH and 2.3 bridging OH per nm²", "hydroxylated α-Al₂O₃(0001), with 15.3 bridging OH per nm²", "α-cristobalite SiO₂(101) with 4.9 single silanols per nm²", "β-Si₃N₄(0001) with 6.0 NH₂ and 6.0 NH per nm²"], "about": "Plane-wave PAW DFT on slabs in the DFT code, with no zero-point terms. A learned potential proposed the structures, r²SCAN+rVV10 converged them, and any other method is a single point on those. This sort of step missed our check against measurements. Against 4 measured apparent activation energies, of silanes with silica's OH and of water with Al–CH₃, with zero-point terms added, r²SCAN+rVV10 was off by 0.27 eV on average (31% of their mean size), and too low in 2. On the same structures the error was 0.26 eV (30%) in HSE06-D3(BJ), 0.28 eV (33%) in rev-vdW-DF2, 0.48 eV (56%) in RPBE. Of 5 differences over 0.3 eV between those cases, r²SCAN+rVV10 had the right sign in 3, and was off by 0.45 eV (55%) on average. One reference was measured in supercritical CO₂, and one is our slope through two measured rates. No barrier of a metal precursor, or on a nitride, was checked. As a rough test of energies, one molecule's ligand exchanges in r²SCAN+rVV10 released this share of a whole cycle's measured heat, which includes the film's condensation: 72% for Al₂O₃. RPBE has no dispersion term, so can put a state that dispersion binds, as it does a large adsorbed molecule, far too high. The methods' agreement is therefore also counted without it."}], "members": [{"member": "Si(100)-(2×1), with one H on each dimer atom", "note": "Its own record lists a doubt.", "r²SCAN+rVV10": 0.23, "HSE06-D3(BJ)": 0.21, "rev-vdW-DF2": 0.02, "RPBE": 0.51}, {"member": "hydroxylated monoclinic HfO₂(-111), with 2.3 terminal OH and 2.3 bridging OH per nm²", "note": "Its own record lists a doubt. In RPBE another of its products lies lower.", "r²SCAN+rVV10": -0.46, "HSE06-D3(BJ)": -0.43, "rev-vdW-DF2": -0.13, "RPBE": 1.1, "ωB97M-V": -0.49}, {"member": "hydroxylated α-Al₂O₃(0001), with 15.3 bridging OH per nm²", "note": "Its own record lists a doubt.", "r²SCAN+rVV10": -0.13, "HSE06-D3(BJ)": -0.27, "rev-vdW-DF2": 0.06, "RPBE": 1.22, "ωB97M-V": -0.27}, {"member": "α-cristobalite SiO₂(101) with 4.9 single silanols per nm²", "note": "Its own record lists a doubt.", "r²SCAN+rVV10": 0.41, "HSE06-D3(BJ)": 0.32, "rev-vdW-DF2": 0.4, "RPBE": 0.92, "ωB97M-V": 0.32}, {"member": "β-Si₃N₄(0001) with 6.0 NH₂ and 6.0 NH per nm²", "note": "Its own record lists a doubt. Its largest rise ends at a product far above its lowest.", "r²SCAN+rVV10": -0.21, "HSE06-D3(BJ)": -0.32, "rev-vdW-DF2": -0.18, "RPBE": 0.67}], "agreement": {"margin": 0.03, "all methods but RPBE": {"on_each_member's_sign": {"agree": 3, "disagree": 1, "too_close_to_tell": 1}, "on_each_pair's_order": {"agree": 8, "disagree": 2}}, "all methods": {"on_each_member's_sign": {"agree": 1, "disagree": 3, "too_close_to_tell": 1}, "on_each_pair's_order": {"agree": 4, "disagree": 6}}, "HSE06-D3(BJ) against r²SCAN+rVV10": {"on_each_member's_sign": {"agree": 5, "disagree": 0}, "on_each_pair's_order": {"agree": 10, "disagree": 0}, "mean_difference": -0.066, "mean_absolute_difference_as_percent_of_the_mean_size": 27.1, "mean_absolute_difference_in_changes_between_members_as_percent_of_their_mean_size": 19.7}, "rev-vdW-DF2 against r²SCAN+rVV10": {"on_each_member's_sign": {"agree": 3, "disagree": 1, "too_close_to_tell": 1}, "on_each_pair's_order": {"agree": 8, "disagree": 2}, "mean_difference": 0.066, "mean_absolute_difference_as_percent_of_the_mean_size": 53.5, "mean_absolute_difference_in_changes_between_members_as_percent_of_their_mean_size": 58.7}, "ωB97M-V against r²SCAN+rVV10": {"on_each_member's_sign": {"agree": 3, "disagree": 0}, "on_each_pair's_order": {"agree": 3, "disagree": 0}, "mean_difference": -0.0867, "mean_absolute_difference_as_percent_of_the_mean_size": 26.0, "mean_absolute_difference_in_changes_between_members_as_percent_of_their_mean_size": 12.6}, "RPBE against r²SCAN+rVV10": {"on_each_member's_sign": {"agree": 2, "disagree": 3}, "on_each_pair's_order": {"agree": 4, "disagree": 6}, "mean_difference": 0.916, "mean_absolute_difference_as_percent_of_the_mean_size": 318.1, "mean_absolute_difference_in_changes_between_members_as_percent_of_their_mean_size": 156.0}}}]}